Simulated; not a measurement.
{"step": "Ta(HF)(NH)F3* → Ta(NH)F3* + HF*", "face": "ε-TaN(10-11)", "about": "Part of a network of reactions for the thermal atomic layer deposition of TaN on itself. The slab was cut from the crystal at rev-vdW-DF2's lattice (a = 5.210, c = 2.913 Å), and is 9.2 Å thick, with its lowest 58% of atoms held and N outermost. In rev-vdW-DF2 it had the lowest surface energy of 12 endings with the film's own formula, of 4 low-index faces that aren't polar, each in its smallest cell. In rev-vdW-DF2's tests of this slab with Cl, CO and an adatom, a finer k-mesh than the energies' moved an energy of adsorption by up to 0.02 eV (0.7%), a wider cell (where the site was the same) by 0.006 eV (0.3%), and more held layers by 0.03 eV (1.1%), where the percentages are of those energies' mean size. Vibrations are taken on a rigid slab, so by the reduced mass the stretch of a bond to one of its N, other than H's, can be a quarter or more too low. The film is taken to be this form of the crystal, though it may grow in another, or be amorphous.", "method": "Plane-wave PAW DFT in our DFT code. rev-vdW-DF2 made the structures and vibrations, from starts that learned potentials proposed, and r²SCAN+rVV10, optB88-vdW and RPBE are single points on those structures. optB88-vdW is close kin to rev-vdW-DF2, so their agreement shows little, and RPBE has no dispersion, so it binds large fragments too weakly. A star marks what is adsorbed. Each fragment is alone in its cell on a clean face, where a film that grows is crowded and rough. Energies are electronic, with no zero-point energy unless they say so. The slab is Ta48N48, with its lowest 56 atoms held, in a cell of 1.12 nm² by 27.5 Å, with a dipole correction. Its k-mesh is 2×2 shifted for structures and 3×3 shifted for energies, which are extrapolated from a Gaussian smearing of 0.2 eV. Each energy had a search for lower electronic states. rev-vdW-DF2's also tested for a magnet, and the other methods have spin only where it found one. Wavenumbers are with the slab held still, so by the reduced mass the stretch of a bond to one of its atoms is too low, by up to about half where that atom is much the lighter. Reactants and products are each at their lowest found, and apart, from runs that aren't among those timed here. Atoms count as bonded within 1.22 times the sum of their covalent radii plus 0.1 Å, and hollows of different stacking aren't told apart.", "search": "The learned potential PET-MAD began 18 scans and 40 guesses with the bonds half made, and refined the lowest, which it also tried at 24 other places. Another learned potential climbed from 32 copies of the lowest tops. DFT tried 3 of the lowest paths, and a lower one may exist. Moves between sites and conformers are taken to be faster than the step. One calculator jumped between all these structures, which is the likely cause of any warning on its trajectory's energy.", "known_errors": ["Against 15 barriers of small molecules on Ru, Rh, Ir and NiAl, derived from measurements (three are those of functionals that match molecular beams, one of them RPBE), the mean absolute error was 0.41 eV (46% of the mean size) in rev-vdW-DF2, 0.50 (55%) in r²SCAN+rVV10, 0.35 (39%) in optB88-vdW and 0.16 (18%) in RPBE. On average rev-vdW-DF2 put the 7 from the gas 0.56 eV (77%) too low, the 5 splittings on the surface 0.29 eV (31%) too low and the 3 recombinations 0.28 eV (22%) too high. In rev-vdW-DF2, 29 differences between them of over 0.2 eV (0.87 on average) were 58% off, and 86% had the right sign. So rev-vdW-DF2 missed our pass mark (0.2 eV and 25%, with differences under 50% off and 85% right in sign). RPBE met it. Trends between faces are barely tested. No measured case had a halogen, a precursor or a large ligand, or was on Mo or a silicide.", "In all 26 whole reactions that were checked against tabulated enthalpies (of metal halides, carbonyls and RuO₄), all four methods put the way from the gaseous precursor to the film too far uphill, by a mean 1.6 to 1.9 eV a molecule (47% to 57% of the mean size). Their spread doesn't show this error, and how it's shared among the steps is unknown.", "A random 162 steps were searched again on PET-MAD alone, about three times as hard and from another seed. In rev-vdW-DF2 its top was over 0.1 eV lower (about 14% of a typical barrier) in 24, and that much higher in 11. Only 10 of the lower ones were converged saddles that lead to the products, and those were at most 0.5 eV lower.", "As a test of the program alone, VASP made r²SCAN+rVV10 single points on the same structures for 1099 steps of smaller fragments without spin. Its barriers differed from our DFT code's by a mean 0.004 eV (0.6% of their mean size), and by at most 0.03."], "outcome": "The top is a saddle that was converged on DFT's forces, with a negative curvature along its mode. DFT relaxations from its two sides gave the structures before and after it. Those could stop at 0.05 eV/Å, so either may be a shelf and no true minimum.", "top_above_the_reactants_eV": {"r²SCAN+rVV10": 0.7, "optB88-vdW": 0.73, "RPBE": 0.82}, "rates": {"about": "By transition-state theory, at kT/h over the highest in free energy of the top and the two sides, with no tunnelling, diffusion or count of equivalent paths. Where two fragments meet, a constant is per site, and is to be multiplied by both coverages. The adsorbate's atoms vibrate harmonically on a rigid slab, with imaginary modes and those under 50 cm⁻¹ raised to that, which understates the entropy of what is loosely bound.", "°C": [200, 300, 400], "forward": {"rev-vdW-DF2_zero_point_change_to_the_top_eV": -0.04, "rev-vdW-DF2_prefactor_over_the_top_at_300_°C_per_s": "5.5e+12", "log10_rate_constant_per_s": {"rev-vdW-DF2": [5.2, 6.5, 7.5], "r²SCAN+rVV10": [5.6, 6.9, 7.8], "optB88-vdW": [5.3, 6.6, 7.6], "RPBE": [4.4, 5.9, 6.9], "range": [1.2, 1.0, 0.9], "range_without_RPBE": [0.4, 0.4, 0.3]}}}, "in_rev-vdW-DF2": {"apart": {"Ta(HF)(NH)F3*": "Ta to 1 N and 4 Ta; F to 1 Ta; N to 2 Ta", "Ta(NH)F3*": "Ta to 1 N and 4 Ta; F to 1 Ta; N to 2 Ta"}, "along_the_path": {"before": {"eV_against_the_top_on_the_structures_mesh": -0.14, "parting_Ta1–F2_Å": 2.29, "bonded": "Ta to 1 N and 4 Ta; F to 1 Ta (×2); N to 1 Ta"}, "top": {"eV_against_the_top_on_the_structures_mesh": 0.0, "parting_Ta1–F2_Å": 3.0, "bonded": "Ta to 1 N and 4 Ta; F to 1 Ta (×2); N to 1 Ta"}, "after": {"eV_against_the_top_on_the_structures_mesh": -1.02, "parting_Ta1–F2_Å": 4.08, "bonded": "Ta to 1 N and 4 Ta; F to 1 Ta (×3); N to 1 Ta"}}, "at_the_top": {"bonds_to_the_slab_Å": {"Ta1–N(s)": [2.27], "Ta1–Ta(s)": [2.88, 3.01, 3.21, 3.28], "F5–Ta(s)": [2.23], "F6–Ta(s)": [2.03], "N7–Ta(s)": [2.01]}, "own_bonds_Å": {"F2–H3": 0.97, "Ta1–F4": 1.89, "Ta1–F5": 2.02, "Ta1–F6": 2.2, "Ta1–N7": 2.01, "N7–H8": 1.03}, "bader_charge_e": -0.97, "bader_charges_e": {"Ta1": 2.13, "F2": -0.76, "H3": 0.66, "F4": -0.63, "F5": -0.7, "F6": -0.7, "N7": -1.35, "H8": 0.38}, "work_function_eV": {"clean": 4.28, "with_it": 5.01}, "d_band_centre_of_the_bonded_atoms_when_clean_eV": 0.9, "largest_move_of_a_slab_atom_Å": 0.22, "wavenumbers_cm-1": "93i 51 79 95 110 149 160 183 203 213 245 272 346 448 464 572 580 629 633 681 768 865 3066 3334", "structure_Å": "Ta1 0.00 0.00 1.38; F2 2.81 0.98 1.78; H3 2.87 0.78 0.83; F4 0.83 -0.32 3.05; F5 -2.02 -0.16 1.39; F6 -0.58 -2.12 1.49; N7 -0.57 1.93 1.37; H8 -1.28 2.22 2.06; Ta(s) 1.04 0.27 -1.29; Ta(s) -2.36 0.22 -0.78; Ta(s) -0.14 2.75 -0.40; Ta(s) -0.24 -2.33 -0.50; N(s) 1.43 -1.22 0.12"}}, "notes": ["HF* has no energy, as it relaxed to F* + H*."], "run_times": ["a search for a fragment's poses with the learned potential PET-MAD (104 atoms): 780 s on 16 vCPUs (AMD EPYC).", "a search for a step's saddles with the learned potential PET-MAD (104 atoms): 1,036 s on 16 vCPUs (Intel Xeon).", "rev-vdW-DF2 search for a saddle and its ends in our DFT code, with the learned potential PET-MAD choosing the steps, 3 runs (104 atoms): 1,291 to 3,527 s each on 16 vCPUs (Intel Xeon).", "rev-vdW-DF2 relaxation of a slab in our DFT code (96 atoms): 72 s on 16 vCPUs (AMD EPYC).", "rev-vdW-DF2 single point on a slab in our DFT code, with a search for lower electronic states, 3 runs (96 to 104 atoms): 88 to 819 s each on 16 vCPUs (AMD EPYC, Intel Xeon).", "r²SCAN+rVV10 single point on a slab in our DFT code, with a search for lower electronic states, 2 runs (96 to 104 atoms): 280 to 479 s each on 16 vCPUs (AMD EPYC, Intel Xeon).", "optB88-vdW single point on a slab in our DFT code, with a search for lower electronic states, 2 runs (96 to 104 atoms): 127 to 136 s each on 16 vCPUs (Intel Xeon).", "RPBE single point on a slab in our DFT code, with a search for lower electronic states, 2 runs (96 to 104 atoms): 81 to 103 s each on 16 vCPUs (AMD EPYC, Intel Xeon).", "searches for saddles and their ends with a learned potential, and not DFT (104 atoms): 20 s on one shared H100.", "rev-vdW-DF2 relaxation of a held top in our DFT code, with the learned potential PET-MAD choosing the steps (104 atoms): 362 s on 16 vCPUs (Intel Xeon).", "rev-vdW-DF2 force constants of an adsorbate by finite differences in our DFT code, 2 runs (104 atoms): 955 to 1,138 s each on 16 vCPUs (Intel Xeon)."]}